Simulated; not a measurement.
{"formula": "V2F7", "space_group": "C2/c", "property": "lattice thermal conductivity", "of": {"temperature_K": 300}, "method": {"name": "the phonons' Boltzmann equation with three-phonon, four-phonon and isotope scattering but none by spins, and wave-like tunnelling between branches, on forces from r²SCAN+U", "program": "The DFT code, phono3py 4.13 and FourPhonon 1.3, with our own scripts for the force constants", "known_error": "In our tests near 300 K, some in PBEsol, crystals that were too anharmonic for this method or had imaginary modes came out at 0.3 to 4 times the measured value."}, "notes": ["Those differ slightly, which adds to the error of any difference between the runs, and can by itself fail a check.", "The forces are those of the antiferromagnetic state that was calculated, at 0 K. Heat that the spins carry is left out, and so is their scattering of phonons. That scattering would lower the lattice's part, above all where the spins are disordered. In our test at 300 K, MnF₂, MnO and MnTe, and NiO and Fe₂O₃ with a U, came out at 0.7 to 1.4 times their measured conductivities, but Cr₂O₃ at 3.4 times.", "An element's sites are numbered in the order in which the structure lists them.", "Wavevectors q are in the reciprocal axes of the conventional cell.", "The remaining notes are on the crystal's structure and ground state.", "In our tests on five chlorides and bromides, the gap in r²SCAN with a U was up to 1.5 eV too narrow. We have tested no fluoride, whose gap may be several eV too narrow.", "r²SCAN+U can choose the wrong magnetic order, or give one to a crystal that really has none.", "With a U, an order of the d orbitals can distort a crystal far more than it really does."], "caution": "Some of these results are doubtful; see the notes after them.", "values": {"conductivity_W_per_m_K": null}, "structure": {"cell": {"a": 12.975, "b": 6.544, "c": 7.307, "beta": 123.98}, "sites": [["V", "4a", 0, 0, 0], ["V", "4c", 0.25, 0.25, 0], ["F", "4e", 0, 0.0992, 0.25], ["F", "8f", 0.1229, 0.2018, 0.0545], ["F", "8f", 0.1312, 0.1923, 0.6933], ["F", "8f", 0.2098, 0.4932, 0.4532]], "relaxed_in": "r²SCAN+U (U = 1 eV on V)", "starting_structure": "a calculated one from the Materials Project"}, "ground_state": {"method": "r²SCAN+U", "program": "dft", "energy_above_hull_meV_per_atom": 7, "magnetic_order": "antiferromagnetic"}, "notes_on_the_results": {"notes": ["The conductivity isn't settled, since at 300 K the calculated widths of its phonons are on average 8.9% of their frequencies, and we trust this perturbation theory only up to 8%. Without four-phonon scattering, whose calculated rates are unsure once they are so high, the mean width would be 4.7%. The fitted force constants give no imaginary phonon.", "The solution itself came to 1.25 W/(m K), as a mean over directions. That and the figures below may be far off, and count as no values. In our tests, crystals that were too anharmonic mostly came out at 0.4 to 0.9 times their measured conductivities, but CuI at 4 times. The force constants were fitted to the forces in 78 randomly displaced supercells, with Born charges found by perturbation theory with PBEsol+U, on the crystal as relaxed in that, with a U of 2.4 eV on V.", "By direction, the solution came to 1.60 W/(m K) along a, 0.69 along b and 1.41 along c, and its principal values are 0.69, 1.41 and 1.65. The lowest lies along b.", "The heat capacity is 2.35 MJ/(m³ K). In displacements as large as classical thermal motion's, the cubic forces are 20% of the harmonic ones. The strongest bonds set that figure, which says little of a loosely held atom. Over all the modes, most of which carry little heat, the phonons' widths are on average 8.9% of their frequencies, and would be 4.7% without four-phonon scattering. Four-phonon collisions make 41% of the scattering of those that carry the heat.", "Half of the heat is carried by phonons below 152 cm⁻¹, and nine tenths below 438, in a spectrum that reaches 822 and whose widest gap runs from 681 to 761. Half is carried by free paths of over 0.83 nm, in modes that hold 9.6% of the heat capacity. Half is carried by phonons that are faster than 2.0 km/s, and half by those that live longer than 0.46 ps. These medians follow whichever modes still carry the heat, so more scattering can raise them. Those figures are of the mean over directions. In the worst one, half of the heat is carried by modes that hold 4.1% of the heat capacity, and the carriers' velocities have a median component that way of 1.1 km/s, and their lifetimes a median of 0.39 ps. In the best, those are 4.8%, 1.7 km/s and 0.50 ps.", "By frequency, in steps of 50 cm⁻¹ from zero, the shares of the heat are 29, 15, 6, 5, 7, 7, 5, 9, 9 and 4%, with 4% above 500. By branch, counted from the lowest at each wavevector, the first 6 carry 10, 17, 8, 2, 3 and 2%, and the other 48 together 57%.", "These are the 8 modes with the largest shares of the heat on this mesh of 490 wavevectors, each with its number of equivalent wavevectors, its frequency, speed and lifetime, and their joint share: branch 2 at q = (0, 0, 1/7), ×2, 28 cm⁻¹, 3.3 km/s, 12 ps, 2.5%; branch 2 at q = (1/5, 0, −1/7), ×2, 24 cm⁻¹, 3.2 km/s, 10 ps, 2.1%; branch 2 at q = (1/5, 0, 0), ×2, 22 cm⁻¹, 3.5 km/s, 6.9 ps, 1.5%; branch 2 at q = (2/5, 0, −1/7), ×2, 34 cm⁻¹, 3.0 km/s, 7.3 ps, 1.0%; branch 3 at q = (1/5, 1/7, −1/7), ×4, 45 cm⁻¹, 4.6 km/s, 1.0 ps, 0.8%; branch 3 at q = (1/5, 1/7, 0), ×4, 43 cm⁻¹, 4.3 km/s, 0.93 ps, 0.6%; branch 1 at q = (1/5, 0, −1/7), ×2, 16 cm⁻¹, 2.3 km/s, 5.6 ps, 0.6%; branch 2 at q = (0, 1/7, 0), ×2, 18 cm⁻¹, 2.5 km/s, 4.4 ps, 0.6%. The modes nearest Γ also stand for the longer waves that the mesh misses, so their shares, and those of the lowest frequencies, depend on the mesh. The four-phonon rates are sampled at random, so the lifetime and share of a mode that is scattered mostly that way can be far off.", "It would be 71% higher without four-phonon scattering, the same with one isotope of each element, and 1% lower by relaxation times, which treat every collision as resisting the flow. Tunnelling between modes gives 52% of it, or 0.65 W/(m K), which is left out of the shares of the heat above. Our own correction for the longest sound waves, which phono3py's mesh samples poorly, gives 3% of the conductivity. In grains of 100 nm, whose walls scatter every phonon, it is 1.23 W/(m K), or 98% as much. That includes 0.65 W/(m K) of tunnelling, which was calculated again with the walls' scattering added to the modes' widths. Of the heat in those grains, tunnelling aside, half is carried below 172 cm⁻¹ and nine tenths below 440, and the lowest three branches carry 34%. With tunnelling, the conductivity within such a grain is 1.57 W/(m K) along a, 0.69 along b and 1.38 along c. Tunnelling isn't calculated again for the mean values without four-phonon scattering and with one isotope of each element, but is held at 0.65 W/(m K).", "By the fitted force constants, the lowest optical mode at Γ is 53 cm⁻¹, with 100% of its kinetic energy on F (37% on F3 and 32% on F2); and the lowest mode of the waves that double the cell, at q = (1/2, 1/2, 0), is 20 cm⁻¹, with 65% of its kinetic energy on F (21% on F4 and 18% on F3) and 35% on V (24% on V1 and 11% on V2). Under 40 cm⁻¹ the fit can be off by tens of cm⁻¹, and can hide a weak instability. A mode can be low because its atoms are heavy, so these shares needn't show which atom is held most loosely.", "At 300 K its phonons are strongly damped. Heat then also shifts their frequencies, which is left out, and can change the value by a third or more.", "In its harmonic spectrum, by frozen waves, a mode at Γ or on the zone's boundary is too soft, beside the calculation's noise, to be sure of its frequency or that it's real.", "The remaining notes are on the crystal's structure and ground state.", "The crystal's relaxation began in space group Imma with 18 atoms in the primitive cell, and didn't keep that symmetry."]}, "run_times": {"this_property": ["Drawing of randomly displaced supercells: 3 s on 4 vCPUs (AMD EPYC).", "r²SCAN+U single point, 42 runs (spin-polarised): from 1.7 min (54 atoms, 9 k-points) to 33 min (90 atoms, 6 k-points) on 4 vCPUs, summing to 5.5 h.", "r²SCAN+U single point, 27 runs (spin-polarised): from 55 s (72 atoms, 2×2×2 k-mesh) to 8.2 min (72 atoms, 12 k-points) on 16 vCPUs, summing to 81 min.", "r²SCAN+U single point, 12 runs (spin-polarised): from 5 s (72 atoms, 2×2×2 k-mesh) to 12 s (90 atoms, 6 k-points) on one H100 GPU, summing to 86 s.", "r²SCAN+U single point, with its SCF unconverged (90 atoms, 9 k-points, spin-polarised): 20 min on 16 vCPUs (AMD EPYC).", "r²SCAN+U single point (90 atoms, 9 k-points, spin-polarised): 50 min on 32 vCPUs (AMD EPYC).", "PBEsol+U single point, 5 runs (18 atoms, spin-polarised): from 13 s (24 k-points, light settings) to 55 s (5×5×5 k-mesh) on 4 vCPUs, summing to 2.2 min.", "PBEsol+U search for the lowest filling of the orbitals, 2 runs (18 atoms, spin-polarised, light settings): 22 s (2×2×2 k-mesh) and 96 s (16 k-points) on 4 vCPUs (Intel Xeon).", "PBEsol+U relaxation, 2 runs (18 atoms, spin-polarised): 13 s (36 k-points, 2 steps) and 55 s (48 k-points, 9 steps) on 4 vCPUs (Intel Xeon 6975P-C).", "PBEsol+U single point with band energies, 2 runs (18 atoms, 5×5×5 k-mesh, spin-polarised): 55 s (bands at 82 k-points) and 3.6 min (bands at 131 k-points) on 4 vCPUs (Intel Xeon).", "PBEsol+U DFPT permittivity and Born charges with their ground state (18 atoms, 75 k-points, 144-point k-mesh for the field's response in a reduced basis, spin-polarised): 4.2 min on 16 vCPUs (AMD EPYC).", "phono3py and FourPhonon, phonon Boltzmann transport with three-phonon scattering and randomly sampled four-phonon processes, after a fit of force constants to given forces (18 atoms, 490 three-phonon q-points): 6.0 min on 16 vCPUs (AMD EPYC).", "Together these used 79 vCPU-hours and 86 s of an H100."]}}